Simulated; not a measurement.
{"subject": "Segregation of B to the coincidence interface of Mo(110) with Si-terminated 3C-SiC(111)", "series": ["Guests at the coincidence interface of Mo(110) with Si-terminated 3C-SiC(111), in which the guest changes", "B at the interfaces of Mo (bcc), in which the other material or the faces that meet changes"], "method": "Plane-wave PAW r²SCAN, at a cutoff of 450 eV, with no spin–orbit coupling, zero-point energy or entropy. The periodic cell has 150 sites and one guest for every 0.84 nm² of the interface, 8.2 Å from its images. Its size is fixed, and its second interface, whose atoms are held, is 13.0 Å away across the Mo. The learned potential PET-MAD proposed forms at the interface from 70 starts. r²SCAN relaxed 8 of those forms, mostly the likeliest to be lowest. The perfect crystal, in a cell of 128 sites, was searched likewise. The starts had the guest both on sites and in holes, and an atom that it replaces goes to the perfect crystal. A guest beside a vacancy wasn't tried, and a large one may lie lower there. Nor was it tried on the sites of the SiC or inside that, where it may lie lower. Relaxations ran to 0.015 eV/Å, looser than the program's default, on 5 k-points with a Gaussian smearing of 0.25 eV. Each energy is a single point on 30 k-points, at a smearing of 0.15 eV, with a search for lower electronic states, extrapolated to no smearing. In those the program solves a few k-points and interpolates to the rest, which isn't its default, and the search's trials take a coarser mesh. The other cells' meshes are about as dense. The other methods are such single points on r²SCAN's lowest structures, scaled to their own volume of Mo: PBEsol (390 eV, lengths × 0.9932) and RPBE (390 eV, lengths × 1.008). Neighbours are an element's atoms up to 1.25 times as far as its nearest. A segregation energy is a form's energy less that of the guest's lowest form in the perfect crystal, so a negative one means that the interface binds it. Whether the guest would dissolve or precipitate isn't tested.", "known_errors": "In our tests on 6 cases at interfaces, twice the area moved the lowest segregation energy by 0.04 eV on average (8% of the mean size, and at most 0.11 eV), and the change in the work of separation by 0.07 eV on average (8% of the mean size, and at most 0.18 eV). Harder searches on other potentials found a form over 0.05 eV lower, in the bulk or at the interface, in none of 20 random cases, and on the faces in 4 of 20. None of those tests had a compound wire or SiO2. ", "lab_check": "Too few measurements could be compared to pass or fail our segregation energies at interfaces. Against the only one, a loosely measured enthalpy at Al's interface with Al₂O₃, r²SCAN bound the guest too weakly, by 57% of the measured size.", "clean_interface": {"method": "r²SCAN", "surface_cells_of_wire_and_partner": [6, 5], "angle_between_their_shortest_lattice_vectors_deg": 19.5, "wire_strain_percent": 0, "partner_principal_strains_percent": [2.3, 0.2], "wire_thickness_A": 13.0, "partner_thickness_A": 10.2, "wire_atoms_in_a_full_layer": 12, "wire_atoms_added_at_the_interface": -2, "wires_outer_layers": [{"atoms": 10, "spacing_from_the_partners_first_layer_A": 1.9}], "pairs_across_the_interface": {"Mo-C": {"shortest_A": 2.52, "within_2.76_A": {"pairs_per_nm2": 11.9, "mean_A": 2.53}}, "Mo-Si": {"shortest_A": 2.52, "within_3.18_A": {"pairs_per_nm2": 35.6, "mean_A": 2.62}}}, "work_of_separation_J_m2": 4.15, "parted_face": "The faces keep the interface's own arrangement or number of atoms, so they aren't both perfect.", "work_of_adhesion_against_a_perfect_face_J_m2": 3.71, "work_of_parting_one_layer_within_the_wire_J_m2": 5.89, "found_by": "learned potentials' searches over translations and the number of the wire's atoms, with the lowest forms relaxed in r²SCAN. The orientation and termination were chosen, and the interface was kept sharp."}, "in_the_perfect_crystal": [{"form": "interstitial", "r²SCAN": {"nearest_site_of_the_clean_cell_A": 1.58, "guest_to_neighbours_A": {"Mo": [1.98, 1.98, 2.2, 2.2, 2.21, 2.21]}, "guest_Voronoi_volume_A3": 9.6, "largest_move_of_the_host_A": 0.41, "guest_Bader_charge_e": -1.09}}, {"form": "in place of Mo", "r²SCAN": {"site_without_the_guest": {"neighbours": "14 Mo at a mean 2.91 Å", "Voronoi_volume_A3": 15.6}, "guest_off_that_site_A": 0.5, "guest_to_neighbours_A": {"Mo": [2.45, 2.45, 2.45, 2.46, 2.62, 3.02, 3.02, 3.03, 3.03]}, "guest_Voronoi_volume_A3": 14.9, "largest_move_of_the_host_A": 0.05, "guest_Bader_charge_e": -0.77, "above_the_lowest_eV": 0.35}}], "at_the_interface": [{"form": "interstitial, 1.3 Å from the plane", "such_places_per_nm2": 2.37, "r²SCAN": {"nearest_site_of_the_clean_cell_A": 1.42, "guest_to_neighbours_A": {"Mo": [2.14, 2.15, 2.31, 2.36, 2.39, 2.41], "Si": [2.34]}, "guest_Voronoi_volume_A3": 11.1, "largest_move_of_the_host_A": 0.77, "guest_Bader_charge_e": -0.96, "segregation_energy_eV": -2.12}}, {"form": "interstitial, 2.0 Å from the plane", "such_places_per_nm2": 2.37, "r²SCAN": {"nearest_site_of_the_clean_cell_A": 1.93, "guest_to_neighbours_A": {"Mo": [2.11, 2.12, 2.13, 2.19, 2.3, 2.33, 2.64]}, "guest_Voronoi_volume_A3": 10.5, "largest_move_of_the_host_A": 0.19, "guest_Bader_charge_e": -0.99, "segregation_energy_eV": -2.07}}, {"form": "interstitial, 1.6 Å from the plane", "such_places_per_nm2": 2.37, "r²SCAN": {"nearest_site_of_the_clean_cell_A": 1.76, "guest_to_neighbours_A": {"Mo": [2.16, 2.19, 2.24, 2.31, 2.6, 2.64, 2.64], "Si": [2.67]}, "guest_Voronoi_volume_A3": 11.6, "largest_move_of_the_host_A": 0.42, "guest_Bader_charge_e": -0.9, "segregation_energy_eV": -2.03}}, {"form": "interstitial, 2.0 Å from the plane", "such_places_per_nm2": 2.37, "r²SCAN": {"nearest_site_of_the_clean_cell_A": 1.94, "guest_to_neighbours_A": {"Mo": [2.09, 2.1, 2.12, 2.18, 2.33, 2.43]}, "guest_Voronoi_volume_A3": 10.6, "largest_move_of_the_host_A": 0.17, "guest_Bader_charge_e": -0.93, "segregation_energy_eV": -1.91}}, {"form": "interstitial, 2.0 Å from the plane", "such_places_per_nm2": 2.37, "r²SCAN": {"nearest_site_of_the_clean_cell_A": 1.85, "guest_to_neighbours_A": {"Mo": [2.09, 2.12, 2.13, 2.17, 2.26, 2.29]}, "guest_Voronoi_volume_A3": 10.2, "largest_move_of_the_host_A": 0.25, "guest_Bader_charge_e": -0.94, "segregation_energy_eV": -1.89}}, {"form": "in place of Mo, 3.6 Å from the plane", "such_places_per_nm2": 2.37, "r²SCAN": {"site_without_the_guest": {"neighbours": "7 Mo at a mean 2.69 Å", "Voronoi_volume_A3": 16.3}, "guest_off_that_site_A": 0.61, "guest_to_neighbours_A": {"Mo": [2.16, 2.37, 2.4, 2.5, 2.53, 2.64]}, "guest_Voronoi_volume_A3": 13.2, "largest_move_of_the_host_A": 0.69, "guest_Bader_charge_e": -0.86, "segregation_energy_eV": -1.44}}], "lowest_form": {"segregation_energy_eV": {"r²SCAN": -2.12, "PBEsol": -2.11, "RPBE": -1.89}, "agreement": "The methods agree on the sign. In r²SCAN, PBEsol and RPBE the interface binds the guest. They span 0.23 eV, or 11% of the largest."}, "cohesion": {"method": "The cell is parted between its two materials by 13 Å of vacuum, with a dipole correction, and relaxed. The change in the work of separation is the guest's energy on the faces less that in its lowest form at the interface (Rice and Wang's measure), so a positive one strengthens it and a negative one embrittles it. This is ideal brittle parting, with no plasticity, and it matters only as far as the guest gathers there. r²SCAN relaxed 3 of the potential's forms on the faces. The two materials stay joined at the cell's second interface.", "lab_check": "This sort missed its lab check, of the sign of a guest's effect on adhesion. With the guest in the lowest form that counted on either face, r²SCAN (in some cases r²SCAN+rVV10) had the right sign in 12 of 13 cases where it lowers a measured adhesion, and in 6 of 11 where it raises one (3 of 11 before we found values on oxides' faces unsound, and stopped counting them). With the guest kept on the wire's face those were 9 of 13 and 9 of 11. Most of the measurements are loose, and a bare face can be far more reactive than a real one.", "doubts": ["Some of these results are doubtful; see the notes after them."], "with_the_guest_on_the_face_of_the_wire": {"form": "added, 0.5 Å beneath the outermost plane of the face of Mo, though open to the vacuum", "r²SCAN": {"guest_to_neighbours_A": {"Mo": [2.28, 2.28, 2.31, 2.32, 2.39]}, "largest_move_of_the_host_A": 0.17, "guest_Bader_charge_e": -0.91, "change_in_work_function_eV": 0.04, "segregation_energy_eV": -2.69}, "change_in_work_of_separation_eV_per_guest": {"r²SCAN": -0.57, "PBEsol": -0.58, "RPBE": -0.49}, "at_this_coverage": {"r²SCAN": {"J_m2": -0.11, "percent_of_the_clean_work": -2.6}}, "agreement": "The methods agree on the sign. In r²SCAN, PBEsol and RPBE it lowers the work of separation of the interface. They span 0.09 eV, or 16% of the largest."}, "with_the_guest_on_the_face_of_the_other_material": {"form": "added, 1.0 Å beyond the outermost plane of the face of SiC", "r²SCAN": {"guest_to_neighbours_A": {"C": [1.8], "Si": [1.99, 1.99, 1.99]}, "largest_move_of_the_host_A": 0.23, "guest_Bader_charge_e": -1.13, "change_in_work_function_eV": 0.05, "segregation_energy_eV": -2.35}, "change_in_work_of_separation_eV_per_guest": {"r²SCAN": -0.22, "PBEsol": -0.46, "RPBE": -0.41}, "at_this_coverage": {"r²SCAN": {"J_m2": -0.04, "percent_of_the_clean_work": -1.0}}, "agreement": "The methods agree on the sign. In r²SCAN, PBEsol and RPBE it lowers the work of this parting, which isn't the easiest. They span 0.24 eV, or 52% of the largest."}, "notes_on_the_results": {"doubts": ["In r²SCAN, PBEsol and RPBE, on the faces, the cell without the guest is magnetic, and the guest can change its moments."]}}, "structure": {"about": "The lowest form at the interface, relaxed in r²SCAN, in Å, from the guest outwards. The interface is normal to z.", "cell": [[-2.729, 7.718, 0.0], [-10.914, 0.0, 0.0], [0.109, -0.55, 23.147]], "atoms": "B 0.00 0.00 0.00; Mo -1.93 -0.88 0.29; Mo 1.76 1.18 0.35; Mo -1.21 0.17 -1.96; Si 0.30 -0.64 2.23; Mo 1.13 -2.03 0.38; Mo -1.18 2.05 0.34; Mo 1.54 0.05 -1.85; Mo -0.28 -2.45 -1.84; C 1.26 0.86 2.89; C -1.50 -0.71 2.88; Mo 0.53 2.72 -1.87; Si 0.36 2.41 2.29; Si -2.43 0.83 2.26; C 1.22 -2.22 2.87; Mo -2.18 2.73 -1.86; Mo 2.50 -2.45 -1.85; Mo 3.90 -0.81 0.36; C -1.48 2.38 2.85; Si 3.13 0.85 2.36; Mo -1.43 -3.76 0.36; Si -2.44 -2.28 2.31; Mo -2.98 -2.48 -1.86; Mo 0.63 -1.16 -4.10; Mo -3.91 0.04 -1.89; Mo -0.26 1.43 -4.11; Si 3.03 -2.23 2.28; Si 0.34 -3.79 2.22; Mo -4.32 0.90 0.36; Mo 3.24 2.72 -1.85; Mo 4.30 0.22 -1.84; Mo -2.08 -1.17 -4.13; Mo -4.35 -2.22 0.38; Mo 4.25 2.41 0.38; Mo 2.44 1.44 -4.11; C -1.47 -3.79 2.90; C 3.98 -0.71 2.93; Si 1.24 0.84 4.79; Si -1.50 -0.71 4.78; C -4.22 0.84 2.93; Mo -3.01 1.44 -4.12; Si 1.22 -2.24 4.77; Mo 3.37 -1.14 -4.09; C -0.57 0.84 5.38; Mo 4.02 -3.73 0.36; C 4.00 2.40 2.95; Si -1.49 2.38 4.76; C -4.23 -2.26 2.92; Mo -1.19 -3.71 -4.10; Si -5.14 -0.70 2.29; Mo 1.53 -3.71 -4.11; C 2.15 -0.71 5.39; Mo -4.87 2.70 -1.85; C -0.58 -2.24 5.39; Mo 5.17 -2.44 -1.86; Si -5.10 2.39 2.33; C 3.96 -3.77 2.90; Si 3.97 -0.71 4.81; C 2.15 2.40 5.39; Si -1.49 -3.79 4.79; C -3.31 -0.72 5.39; Mo -1.16 0.17 -6.32; Mo -4.83 -1.15 -4.11; Si -4.22 0.83 4.81; Mo 1.58 0.15 -6.33; Si 3.97 2.39 4.82; C -3.30 2.39 5.38; Si -4.23 -2.25 4.81; Mo -3.92 -3.72 -4.12; Mo -0.25 -2.42 -6.34; C 2.14 -3.79 5.38; Mo 0.65 2.73 -6.33; Mo 4.26 -3.71 -4.10; Mo -2.07 2.73 -6.31; Mo -5.73 1.43 -4.11; Mo 2.48 -2.42 -6.33; Si 3.96 -3.78 4.79; Si 5.78 -3.81 2.28; C 4.88 0.84 5.41; Si -0.59 0.83 7.29; C -3.30 -3.79 5.41; Mo -2.98 -2.42 -6.33; Mo -3.88 0.15 -6.33; C 4.87 -2.25 5.41; Si 2.14 -0.71 7.29; Mo 4.29 0.17 -6.31; Mo 3.38 2.72 -6.31; Si -0.59 -2.24 7.31; C 0.34 -0.71 7.91; Si 2.14 2.38 7.29; Si -3.31 -0.71 7.29; C 0.34 2.38 7.89; C -2.41 0.83 7.86; Si -3.31 2.38 7.29; Mo -4.81 2.73 -6.33; C 3.05 0.83 7.86; Si 2.13 -3.79 7.29; Mo 5.20 -2.41 -6.33; C -2.41 -2.26 7.92; Mo 0.67 -1.11 -8.54; Mo -0.22 1.46 -8.53; C 3.04 -2.26 7.92; C 0.31 -3.78 7.92; Si 4.87 0.83 7.31; Si -3.32 -3.79 7.31; Mo -2.06 -1.13 -8.58; Mo 2.48 1.44 -8.54; Si 4.86 -2.25 7.32; Mo -2.98 1.44 -8.54; Mo 3.39 -1.13 -8.58; C -5.12 -0.71 7.91; Mo -1.11 4.04 -8.57; Mo 1.60 4.02 -8.53; C -5.11 2.38 7.89; Mo -4.79 -1.11 -8.54; Si 0.30 -0.69 9.83; Si 0.28 2.36 9.78; Si -2.41 0.83 9.76; Mo -3.85 4.02 -8.54; Si 3.04 0.83 9.76; Mo -5.67 1.46 -8.53; Si -2.41 -2.24 9.83; C -1.50 -0.69 10.32; C 5.77 -3.78 7.93; C 1.25 0.85 10.41; Si 3.05 -2.24 9.83; Si 0.32 -3.82 9.84; C -1.50 2.35 10.30; Mo -1.19 0.18 -10.70; C 1.24 -2.25 10.52; Mo 1.51 0.19 -10.81; Mo -0.19 -2.39 -10.76; C 3.96 -0.69 10.32; Si -5.15 -0.69 9.83; Mo 0.81 2.77 -10.78; Mo -1.96 2.76 -10.71; Mo 2.51 -2.40 -10.71; C -4.21 0.85 10.41; C 3.95 2.35 10.30; C -1.52 -3.80 10.54; Si -5.17 2.36 9.78; Mo -2.95 -2.40 -10.71; Mo -3.94 0.19 -10.81; Mo 4.27 0.18 -10.70; Mo -6.57 4.04 -8.57; C -4.21 -2.25 10.52; Mo 3.49 2.76 -10.71; C 3.93 -3.80 10.54; Si 5.78 -3.82 9.84; Mo -4.65 2.77 -10.78; Mo 5.27 -2.39 -10.76"}, "run_times": ["relaxations with the learned potential PET-MAD, which propose the guest's sites, 3 runs (128 to 150 atoms): 59 to 444 s each on 16 vCPUs (AMD EPYC).", "r²SCAN relaxation, 15 runs (128 to 151 atoms): 170 to 647 s each on 8 vCPUs (AMD EPYC, Intel Xeon).", "r²SCAN single point, with a search for lower electronic states, in the DFT code, 7 runs (128 to 151 atoms): 340 to 763 s each on 16 vCPUs (AMD EPYC).", "r²SCAN single point, with a search for lower electronic states, in the DFT code (129 atoms): 31 s on one H100.", "r²SCAN single point, with a search for lower electronic states, in the DFT code, 8 runs (128 to 151 atoms): 36 to 103 s each on one H200.", "PBEsol stresses of the perfect crystal, for its lattice, in the DFT code (1 atoms): 5 s on 16 vCPUs (AMD EPYC).", "PBEsol single point, with a search for lower electronic states, in the DFT code (129 atoms): 336 s on 16 vCPUs (AMD EPYC).", "PBEsol single point, with a search for lower electronic states, in the DFT code, 6 runs (128 to 151 atoms): 18 to 75 s each on one H200.", "RPBE stresses of the perfect crystal, for its lattice, in the DFT code (1 atoms): 4 s on 16 vCPUs (AMD EPYC).", "RPBE single point, with a search for lower electronic states, in the DFT code (129 atoms): 266 s on 16 vCPUs (AMD EPYC).", "RPBE single point, with a search for lower electronic states, in the DFT code, 6 runs (128 to 151 atoms): 19 to 63 s each on one H200.", "r²SCAN relaxation, 8 runs (150 to 151 atoms): 17 to 31 s each on one H200."]}